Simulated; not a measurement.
{"formula": "BaCa2Sn", "space_group": "Cmcm", "property": "Mössbauer parameters", "of": {"nucleus": "119Sn"}, "method": {"name": "r²SCAN", "program": "dft", "known_error": "In our tests its isomer shifts missed 27 measured ones by 0.12 mm/s on average, and its splittings were typically a quarter off, and too large for tin(II)."}, "notes": ["The parameters are for atoms at rest. Velocities are for the γ ray of 23.87 keV. The splitting has the sign of eQVzz, for the excited level's tabulated quadrupole moment Q of −132 mb (Stone, IAEA, INDC(NDS)-0833, 2021).", "The isomer shift is against CaSnO₃ or SnO₂, from the density at the nucleus by a straight line that is fitted to the measured shifts of 27 sites. How well it ranks similar crystals hasn't been tested.", "Spin–orbit coupling is left out, which can move the gradients at and beside Sn. In our tests it moved some heavy elements' by next to nothing, and Bi's in Bi₂Se₃ by over half."], "values": {"sites": {"Sn": {"isomer_shift_mm_per_s": 1.83, "quadrupole_splitting_mm_per_s": 0.47, "Vzz_1e21_V_per_m2": -5.61, "asymmetry": 0.22, "Vzz_axis": "along a"}}}, "structure": {"cell": {"a": 5.168, "b": 13.583, "c": 9.124}, "sites": [["Ba", "4c", 0, 0.0574, 0.25], ["Ca", "8f", 0, 0.3464, 0.0539], ["Sn", "4c", 0, 0.7789, 0.25]], "relaxed_in": "r²SCAN", "starting_structure": "a calculated one from the Alexandria database"}, "ground_state": {"method": "r²SCAN", "program": "dft", "energy_above_hull_meV_per_atom": 67, "magnetic_order": "none"}, "notes_on_the_results": {"notes": ["By Löwdin's projections, Sn's valence shell holds 1.45 s and 3.68 p electrons, of which the p orbital along the axis of Vzz holds 1.27 electrons, and the two across it 1.21 each on average. These counts move charge from anions to cations, so they compare only between sites with like neighbours, and to about 0.03 electron. In our tests an imbalance of under 0.2 electron followed the gradient poorly. In a few test crystals an s electron was worth about +3.6 mm/s of shift, and a p electron −0.4."]}, "run_times": {"this_property": ["r²SCAN single point with electric field gradients, 2 runs (8 atoms): 11 s (576 k-points) and 27 s (1,344 k-points) on 16 vCPUs (AMD EPYC).", "r²SCAN single point (8 atoms, 300 k-points): 25 s on 4 vCPUs (AMD EPYC).", "Together these used 12 vCPU-minutes."]}}